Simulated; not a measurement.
{"title": "Diffusion of Os through Au, by vacancies", "series": ["Guests in Au, on the host's site", "Os in elemental metals, on the host's site"], "method": "Plane-wave PAW DFT in our DFT code, in a neutral periodic cell of the ideal crystal, of fixed size, at 0 K, with no zero-point energy or spin–orbit coupling. The learned potential PET-MAD-S 1.6 proposed starting structures, and gives none of the values. r²SCAN relaxed them with quicker settings: a 2×2×2 k-mesh, a smearing of 0.2 eV, coarser grids, larger cores for a host's late metals, and plane waves that fade out around 390 eV. r²SCAN's energies are single points at those structures, on a 6×6×6 mesh (interpolated from a coarser one) with that cutoff at 570 eV and a search for lower electronic and magnetic states, and are extrapolated from a smearing of 0.1 eV to none. PBEsol, RPBE and optB86b-vdW gave single points on the coarse mesh, with spin only where r²SCAN has moments and with those structures stretched to each one's own lattice, and take r²SCAN's correction for the mesh.", "search": "The potential found 3 forms and tried 25 paths between them. r²SCAN then made 4 relaxations, screened the saddles that could matter by single points, and made 3 climbing-image elastic bands, from bent starts. No saddle's vibrations were calculated. The search allows one vacancy, within 5.3 Å of the guest, and at most one host atom on a wrong site, so it leaves out clusters of vacancies. This is diffusion through the perfect lattice, while in a real film grain boundaries are often much faster.", "definitions": "The migration barrier is the highest saddle of the lowest path found on which the guest can travel without end, over the defect's lowest form. The pair has to travel as a whole, so the vacancy must also get round the guest, or leave it and come back. A binding energy is positive where the two attract. The activation energies are the highest saddle over the lone guest on its site, with and without the cost of making the vacancy, and hold at low temperature while few guests are paired. But where a vacancy costs less than the binding energy, most guests on these sites are paired in equilibrium, so the one with equilibrium vacancies counts from the pair, and equals the migration barrier. Clusters aren't allowed for. A guest that prefers another sort of site has to pay that difference too. A removed host atom joins the host. A relaxation volume is by how much the defect would swell a free crystal, and directions are on the conventional cell's three axes.", "known_errors": "Against measurements, the main method's activation energies were 7% off on average (0.23 eV, and at worst 32% too low, for Pt in Pt) for self-diffusion in 9 metals, and 6% off on average (0.22 eV, and at worst 17% too high, for Al in Zr) for 14 solutes in Ni, W, Ti and Zr. Differences between guests in one host were off by 0.28 eV, which is 74% of their mean size, and 10 of the 11 over 0.3 eV had the right sign. That misses our mark for the differences. The barrier wasn't checked apart from the other terms. In tests, a final mesh 1.6 times as dense moved 9 barriers by 0.01 eV on average (0.4% of their size, and 0.03 eV at most), and 21 vacancies' formation energies by 0.03 eV on average (1.4% of their size, and 0.13 eV at most). Cells of twice the size moved 14 barriers by 0.09 eV on average (3.0% of their size, and 0.39 eV at most), and 12 vacancies' formation energies by 0.07 eV on average (2.3% of their size, and 0.29 eV at most). VASP in our DFT code's place moved 7 barriers by 0.01 eV on average (0.3% of their size, and 0.02 eV at most), and 4 vacancies' formation energies by 0.01 eV on average (0.3% of their size, and 0.02 eV at most). The search can miss a lower path or form. Of 53 routes that a test searched again, twice as hard and with other potentials, 4 ended with a saddle or a resting form over 0.1 eV lower, and 2 with one that much higher, by up to 23% of the barrier. Binding energies are less sure in proportion. The denser mesh moved 7 of them by 0.03 eV on average (9% of their size, and 0.06 eV at most), and the larger cells moved 10 by 0.04 eV (10%, and 0.14 eV at most).", "doubts": ["Some of these results are doubtful; see the notes after them."], "host": {"name": "Au", "structure": "face-centred cubic", "space_group": "Fm-3m (225)", "r²SCAN lattice constants, Å": [4.125, 4.125, 4.125], "r²SCAN bulk modulus, GPa": 154, "supercell": "108 sites, at least 12.37 Å from their images"}, "values": {"migration barrier, eV": {"r²SCAN": 1.36, "PBEsol": 1.82, "RPBE": 1.44, "optB86b-vdW": 1.65}, "vacancy's formation energy, eV": {"r²SCAN": 0.43, "PBEsol": 0.66, "RPBE": 0.29, "optB86b-vdW": 0.61}, "activation energy with equilibrium vacancies, eV": {"r²SCAN": 1.74, "PBEsol": 2.46, "RPBE": 1.69, "optB86b-vdW": 2.23}, "binding energy of the lowest pair, eV": {"r²SCAN": 0.05, "PBEsol": 0.02, "RPBE": 0.04, "optB86b-vdW": 0.03}, "activation energy at a fixed concentration of vacancies, eV": {"r²SCAN": 1.31, "PBEsol": 1.8, "RPBE": 1.4, "optB86b-vdW": 1.62}, "r²SCAN binding energy of a pair 5.05 Å apart, eV": -0.01, "the path's highest hop that moves the guest": {"in which": "the guest moves 3.01 Å", "its top over the lowest pair, eV": {"r²SCAN": 1.36, "PBEsol": 1.82, "RPBE": 1.44, "optB86b-vdW": 1.65}}, "directions": "That barrier is for travel in all three dimensions.", "agreement": "r²SCAN, PBEsol, RPBE and optB86b-vdW put the migration barrier from 1.36 to 1.82 eV, a spread of 34% of r²SCAN's value."}, "rates": {"about": "Each is log₁₀ of a rate in s⁻¹, as ν exp(−E/kT) with that functional's energy. ν is 1.8 THz, the frequency in a sine-shaped well of the limiting hop's r²SCAN height, length and mass. That leaves out the entropy and the number of equivalent hops, which can add two or more decades, and an error of 0.1 eV is 0.75 decades at 400 °C.", "one pair's passages over the highest saddle": {"100 °C": {"r²SCAN": -6.1, "PBEsol": -12.3, "RPBE": -7.2, "optB86b-vdW": -10.0}, "400 °C": {"r²SCAN": 2.1, "PBEsol": -1.4, "RPBE": 1.4, "optB86b-vdW": -0.1}, "800 °C": {"r²SCAN": 5.9, "PBEsol": 3.7, "RPBE": 5.5, "optB86b-vdW": 4.5}}, "one guest atom's, with equilibrium vacancies": {"100 °C": {"r²SCAN": -11.3, "PBEsol": -20.9, "RPBE": -10.6, "optB86b-vdW": -17.9}, "400 °C": {"r²SCAN": -0.8, "PBEsol": -6.1, "RPBE": -0.4, "optB86b-vdW": -4.4}, "800 °C": {"r²SCAN": 4.1, "PBEsol": 0.7, "RPBE": 4.3, "optB86b-vdW": 1.8}}}, "the lowest form, in r²SCAN": {"form": "The guest is on a site of Au, 0.03 Å from its centre. Empty site: Au (4.1 Å from the guest).", "guest's nearest atoms' distances, Å": {"Au": [2.85, 2.85, 2.85, 2.85, 2.86, 2.86, 2.86, 2.86, 2.88, 2.88, 2.88, 2.88]}, "guest's Bader charge, e": 0.29, "guest's Bader volume, Å³": 16.6, "guest's moment, μB": 0.96, "relaxation volume, Å³": -9.6, "atoms around the guest (x y z from it, Å)": "Au -2.00 -2.03 0.00; Au 2.00 -2.03 0.00; Au 0.00 -2.03 -2.00; Au 0.00 -2.03 2.00; Au -2.02 0.02 2.02; Au -2.02 0.02 -2.02; Au 2.02 0.02 2.02; Au 2.02 0.02 -2.02; Au 0.00 2.05 -2.02; Au -2.02 2.05 0.00; Au 2.02 2.05 0.00; Au 0.00 2.05 2.02"}, "the highest saddle, in r²SCAN": {"on a hop in which": "the guest moves 3.01 Å", "guest's nearest atoms' distances, Å": {"Au": [2.68, 2.68, 2.68, 2.68, 2.93, 2.93, 2.93, 2.93]}, "guest's Bader charge, e": 0.43, "guest's Bader volume, Å³": 19.7, "guest's moment, μB": 2.13, "relaxation volume, Å³": -4.0, "atoms around the guest (x y z from it, Å)": "Au 1.02 -1.03 -2.25; Au 1.02 -1.03 2.25; Au -1.03 1.02 -2.25; Au -1.03 1.02 2.25; Au -0.80 2.82 0.00; Au -2.82 0.80 0.00; Au 2.82 -0.80 0.00; Au 0.80 -2.82 0.00"}, "path": {"about": "Energies here are r²SCAN's with the quicker settings, over form A, which is the lowest with the final ones. These hops can be repeated without end, and each round advances the guest by 1.46 Å along [1 0 1] on average.", "forms": {"A": {"energy, eV": 0.0, "form": "The guest is on a site of Au, 0.03 Å from its centre. Empty site: Au (4.1 Å from the guest)."}, "B": {"energy, eV": 0.2, "form": "The guest is on a site of Au, 0.05 Å from its centre. Empty site: Au (3.0 Å from the guest)."}}, "hops": [{"from": "A", "to": "B", "in which": "an atom of Au moves 2.86 Å", "top, eV": 0.67}, {"from": "B", "to": "B", "in which": "the guest moves 3.01 Å", "top, eV": 1.37}, {"from": "B", "to": "A", "in which": "an atom of Au moves 2.86 Å", "top, eV": 0.67}]}, "notes_on_the_results": {"doubts": ["The guest's moment in the lowest pair differs between the two meshes, so the other methods' correction for the mesh is doubtful.", "The guest's moment in the lone guest differs between the two meshes, so the other methods' correction for the mesh is doubtful."]}, "run_times": ["r²SCAN relaxation of the perfect supercell, in our DFT code (108 atoms): 112 s on 16 vCPUs (AMD EPYC).", "r²SCAN single points at the full cutoff, on the fine mesh with a search for lower electronic states, and on the coarse mesh, in our DFT code, 6 runs (107 to 108 atoms): 44 to 79 s each on one H100.", "single points in PBEsol, RPBE, optB86b-vdW, in our DFT code, 4 runs (107 to 108 atoms): 11 to 105 s each on one H100.", "relaxations of a reference crystal or molecule in each functional, in our DFT code, 4 runs (1 to 2 atoms): 9 to 31 s each on 8 vCPUs (AMD EPYC, Intel Xeon).", "a search for forms and paths with the learned potential PET-MAD-S 1.6, which only proposes structures (107 atoms): 406 s on 8 vCPUs (Intel Xeon).", "a stretch of the search for the lowest path, which is many r²SCAN relaxations and elastic bands, in our DFT code (107 atoms): 303 s on one H100.", "a search for single sites' forms with the learned potential PET-MAD-S 1.6, which only proposes structures, 2 runs (107 to 108 atoms): 76 to 205 s each on 4 vCPUs (AMD EPYC, Intel Xeon).", "r²SCAN relaxations of one site, in our DFT code, 2 runs (107 to 108 atoms): 84 to 579 s each on 8 vCPUs (AMD EPYC, AMD EPYC 9755)."]}